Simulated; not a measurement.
{"material": "amorphous SiO₂/largely crystalline HfO₂ with an oxide layer of Gd", "family": "dipole layers between amorphous silica and largely crystalline hafnia", "design": {"dopant": "Gd", "codopant": null, "share": 50}, "added_cations_1e14_per_cm2": {"Gd": 7.26}, "method": "Learned potentials made this structure. NEP89 quenched the two films, and PET-MAD relaxed them, and then, with every mass set to 25 u, melted the middle of the stack at 5000 K, held it at 3200 K for 4.5 ps, cooled it to 1400 K in 9 ps and then to 100 K, and relaxed it. r²SCAN in VASP at 420 eV (PAW, Γ point, dipole correction) then relaxed it for up to 12 steps, towards 0.12 eV/Å. Atoms tagged 0 stayed where the potentials put them, and those tagged 2 moved as one body. A threshold shift is the vacuum step of a blank, which is the same stack with a layer of HfO₂, less this stack's. The learned potential is poor for open 4f shells, so it melted Y in place of Gd, and only the DFT relaxation tells the two apart. There Gd is trivalent, with its 4f electrons held in the core, so their levels are left out of the gap. Our DFT code has no PAW file of Eu, Gd or Yb with 4f in the core, so VASP calculated these cells. The undoped ones are our DFT code's.", "check_against_measurements": "This method missed its check: for six elements, differences between mean shifts were 0.32 V off, where 0.25 was allowed and predicting no change gives 0.44. That supports a large change's direction, and not its size. The other quantities are unchecked. Measured with Gd alone, in other stacks: about −0.35 V from a cap of unknown dose, though +0.11 V without the gate's silicon overlayer (Caraveo-Frescas et al., Applied Physics Letters, 2012).", "limits": "There is no silicon channel, gate metal or fixed charge, and the layer was put at the interface by hand. The potentials have no explicit long-range electrostatics. PET-MAD's energies favour large dipoles more than r²SCAN's do, so it probably exaggerates differences between layers. The slab's free faces can set its gap. The melt's height is fixed by an assumed volume for each oxide, which the added thickness mostly repeats.", "note": "This is one small glass. Its step scatters from glass to glass by 0.6 to 1.2 V, depending on the layer, so only the mean of many is a prediction. A state's shares are of its weight inside VASP's PAW spheres, and another division would give other shares.", "zero_of_the_shifts": "The blank only adds HfO₂ to HfO₂, which should shift nothing, yet its vacuum step lies 0.26 ± 0.05 V from that of the stack with no layer, for an unknown cause. So the zero of these shifts is unsure by about that much, and those from the blank were mostly more negative than the measured ones.", "threshold_shift_of_all_cells_V": {"mean": -0.396, "standard_error": 0.07, "cells": 127, "mean_from_the_stack_with_no_layer": -0.132}, "r2SCAN": {"vacuum_step_hafnia_less_silica_eV": -0.461, "slab_gap_eV": 4.314, "highest_filled_state_shares": {"Si": 0.0, "O": 0.91, "Hf": 0.09, "Gd": 0.0}, "lowest_empty_state_shares": {"Si": 0.0, "O": 0.14, "Hf": 0.86, "Gd": 0.0}, "threshold_shift_V": -1.514, "largest_force_left_eV_per_angstrom": 0.097, "dopants": {"Gd": {"effective_coordination_number": 5.39, "oxygen_bond_angstrom": 2.302, "share_of_its_oxygens_on_Si": 0.39, "share_of_its_oxygens_on_Hf": 0.71}}, "Si_O_Si_bridges": 42, "oxygens_on_one_Si": 12, "O_O_bonds": 0}, "structure_from_the_learned_potentials": {"cell_angstrom": [10.5, 10.5, 30.0], "elements": "Si Si O O O Si O Si Si O O Si O O Si O O O O O O Si O O Si Si Si Si O O O Si O O O O Si O Si O O O O O Si O O O Si O O Si O Si O O Si O O O Si O Si O O O O O Si O Si O O O O Hf O Hf O Hf O O Hf O Hf Hf O O Hf O O O Hf O Hf O Hf O O O Hf O Hf O Hf Hf O Hf O O O O O O O O O O O O Hf O O O O Hf Hf O O Hf O O O Hf Hf Hf O Hf O O Hf O O O O Gd O Gd Gd O O Gd O O O O Gd O O O Gd Gd O Gd", "tags": "01101100010001111011011010111101100111011111110010010011101000001100010021211111222212222112121221111122111221211121212122121212122221222111221111111111111111111111", "positions_angstrom": [[5.265, 9.789, 6.524], [7.599, 5.741, 9.593], [1.321, 8.63, 14.483], [4.364, 3.748, 6.929], [8.628, 5.144, 10.703], [1.654, 4.738, 12.83], [2.082, 4.79, 7.58], [4.171, 7.804, 8.537], [0.012, 1.104, 7.251], [4.519, 10.209, 11.725], [4.382, 6.175, 8.257], [0.307, 8.926, 6.259], [2.952, 1.602, 7.734], [7.487, 1.713, 12.663], [9.28, 9.125, 11.4], [0.491, 10.227, 18.746], [8.137, 8.359, 12.31], [5.263, 8.869, 7.902], [9.683, 2.813, 11.29], [8.989, 0.198, 11.188], [6.665, 4.502, 9.05], [4.241, 8.641, 11.568], [1.793, 2.934, 9.472], [0.81, 10.486, 6.363], [9.034, 8.783, 18.154], [8.231, 9.89, 6.496], [1.639, 9.09, 12.996], [6.938, 7.214, 12.117], [3.15, 4.585, 12.097], [3.925, 4.647, 18.835], [0.596, 0.721, 8.749], [6.979, 1.296, 14.176], [10.479, 5.023, 18.789], [3.448, 6.298, 5.888], [4.139, 8.991, 5.598], [5.436, 1.32, 14.632], [3.252, 0.712, 11.826], [7.504, 2.185, 10.127], [2.056, 1.378, 9.067], [2.871, 8.201, 12.359], [9.429, 8.3, 10.046], [2.14, 0.12, 12.836], [6.818, 6.843, 10.518], [4.989, 4.054, 13.779], [10.017, 4.314, 10.672], [3.702, 2.109, 12.375], [1.498, 8.148, 5.468], [10.365, 4.466, 9.056], [8.444, 1.73, 11.358], [6.758, 9.815, 5.838], [2.825, 8.132, 7.679], [6.256, 3.171, 9.872], [8.307, 6.558, 8.349], [2.994, 7.885, 6.071], [4.067, 8.071, 10.096], [2.699, 0.626, 10.307], [4.389, 3.549, 12.385], [8.932, 0.849, 6.888], [0.139, 9.002, 12.304], [9.318, 9.075, 5.57], [3.603, 5.219, 7.149], [0.397, 2.699, 7.14], [4.455, 2.186, 7.536], [5.073, 0.924, 6.698], [5.497, 3.63, 11.215], [0.635, 5.07, 11.572], [5.297, 2.321, 8.934], [10.45, 8.149, 7.678], [1.056, 3.74, 8.249], [6.816, 6.089, 13.205], [9.045, 8.014, 8.507], [8.076, 9.159, 7.929], [2.141, 5.727, 24.472], [5.783, 9.72, 20.75], [9.137, 5.727, 24.468], [9.241, 5.958, 17.25], [7.748, 2.427, 15.119], [3.768, 5.888, 20.372], [5.158, 6.099, 15.697], [7.45, 0.641, 20.459], [9.13, 2.917, 24.528], [2.136, 0.476, 24.478], [0.388, 1.768, 24.106], [0.392, 0.515, 22.522], [9.183, 3.257, 19.256], [9.144, 9.606, 23.008], [9.142, 0.478, 24.48], [0.387, 3.241, 22.72], [3.889, 7.016, 24.104], [5.717, 10.47, 17.346], [8.949, 7.07, 20.545], [5.638, 8.166, 24.531], [5.37, 3.092, 19.166], [5.634, 0.476, 24.464], [1.274, 6.755, 15.56], [7.397, 0.509, 22.522], [2.14, 4.354, 23.001], [7.365, 2.167, 18.91], [2.086, 4.724, 20.843], [0.669, 2.396, 19.44], [0.706, 0.875, 16.985], [5.498, 2.914, 17.123], [9.134, 4.352, 23.002], [7.375, 5.763, 22.522], [0.237, 6.204, 20.426], [1.976, 8.734, 18.444], [7.908, 9.827, 18.861], [5.632, 4.356, 23.005], [2.141, 2.919, 24.529], [9.133, 4.553, 20.92], [2.139, 8.169, 24.53], [2.117, 7.152, 19.955], [2.117, 10.213, 20.867], [3.725, 1.837, 18.955], [7.393, 8.487, 22.719], [9.195, 9.926, 20.976], [5.634, 5.724, 24.483], [7.94, 7.59, 17.756], [3.877, 0.507, 22.517], [9.59, 2.332, 17.356], [5.64, 9.598, 23.001], [5.632, 2.917, 24.529], [3.825, 9.264, 19.049], [3.89, 8.483, 22.711], [9.061, 1.886, 20.719], [3.884, 1.767, 24.098], [4.033, 0.343, 20.349], [3.886, 3.231, 22.704], [5.672, 4.486, 20.81], [7.388, 7.016, 24.106], [0.392, 8.487, 22.709], [0.393, 5.764, 22.517], [7.382, 3.237, 22.71], [0.264, 0.675, 20.494], [0.392, 7.02, 24.1], [2.141, 9.605, 23.003], [3.893, 5.76, 22.52], [7.367, 5.894, 20.383], [9.868, 7.316, 15.74], [9.34, 9.798, 16.884], [7.384, 1.77, 24.1], [9.144, 8.166, 24.532], [10.348, 7.816, 18.499], [5.612, 1.699, 20.639], [8.444, 4.821, 15.919], [9.544, 9.361, 14.759], [7.831, 4.901, 18.658], [1.921, 3.803, 18.351], [5.907, 8.654, 18.563], [0.593, 5.037, 16.362], [5.616, 6.904, 19.914], [4.107, 1.18, 16.512], [2.088, 5.98, 13.85], [1.992, 2.384, 16.701], [0.96, 3.601, 13.682], [10.463, 0.871, 15.144], [4.537, 6.246, 13.807], [2.323, 7.361, 17.064], [5.445, 7.948, 12.379], [7.655, 10.401, 14.672], [10.004, 3.237, 15.251], [7.616, 0.985, 16.965], [2.334, 10.177, 16.93], [6.325, 4.289, 15.612]]}, "structure_after_r2SCAN": {"cell_angstrom": [10.5, 10.5, 30.0], "elements": "Si Si O O O Si O Si Si O O Si O O Si O O O O O O Si O O Si Si Si Si O O O Si O O O O Si O Si O O O O O Si O O O Si O O Si O Si O O Si O O O Si O Si O O O O O Si O Si O O O O Hf O Hf O Hf O O Hf O Hf Hf O O Hf O O O Hf O Hf O Hf O O O Hf O Hf O Hf Hf O Hf O O O O O O O O O O O O Hf O O O O Hf Hf O O Hf O O O Hf Hf Hf O Hf O O Hf O O O O Gd O Gd Gd O O Gd O O O O Gd O O O Gd Gd O Gd", "tags": "01101100010001111011011010111101100111011111110010010011101000001100010021211111222212222112121221111122111221211121212122121212122221222111221111111111111111111111", "positions_angstrom": [[5.265, 9.789, 6.524], [7.6, 5.738, 9.592], [1.37, 8.589, 14.488], [4.364, 3.748, 6.929], [8.641, 5.155, 10.698], [1.686, 4.722, 12.829], [2.082, 4.79, 7.58], [4.171, 7.804, 8.537], [0.012, 1.104, 7.251], [4.498, 10.176, 11.763], [4.382, 6.175, 8.257], [0.307, 8.926, 6.259], [2.952, 1.602, 7.734], [7.52, 1.726, 12.681], [9.267, 9.115, 11.413], [0.588, 10.138, 18.836], [8.102, 8.352, 12.277], [5.263, 8.869, 7.902], [9.694, 2.807, 11.259], [9.002, 0.194, 11.21], [6.665, 4.502, 9.05], [4.221, 8.61, 11.578], [1.797, 2.934, 9.467], [0.81, 10.486, 6.363], [9.182, 8.742, 18.256], [8.231, 9.89, 6.496], [1.624, 9.056, 12.989], [6.926, 7.197, 12.106], [3.177, 4.575, 12.096], [4.115, 4.578, 18.94], [0.596, 0.721, 8.749], [7.077, 1.275, 14.206], [10.622, 4.949, 18.873], [3.448, 6.298, 5.888], [4.139, 8.991, 5.598], [5.548, 1.357, 14.709], [3.24, 0.695, 11.828], [7.5, 2.168, 10.139], [2.056, 1.378, 9.067], [2.838, 8.172, 12.33], [9.429, 8.317, 10.039], [2.094, 0.094, 12.796], [6.798, 6.829, 10.505], [5.017, 4.015, 13.79], [10.028, 4.318, 10.676], [3.714, 2.087, 12.368], [1.498, 8.148, 5.468], [10.365, 4.466, 9.056], [8.457, 1.726, 11.365], [6.758, 9.815, 5.838], [2.825, 8.132, 7.679], [6.261, 3.165, 9.876], [8.307, 6.558, 8.349], [2.994, 7.885, 6.071], [4.066, 8.077, 10.089], [2.724, 0.628, 10.293], [4.404, 3.529, 12.396], [8.932, 0.849, 6.888], [0.118, 8.952, 12.322], [9.318, 9.075, 5.57], [3.603, 5.219, 7.149], [0.397, 2.699, 7.14], [4.455, 2.186, 7.536], [5.073, 0.924, 6.698], [5.504, 3.619, 11.217], [0.65, 5.063, 11.581], [5.297, 2.321, 8.934], [10.45, 8.149, 7.678], [1.056, 3.74, 8.249], [6.838, 6.07, 13.198], [9.045, 8.014, 8.507], [8.076, 9.159, 7.929], [2.305, 5.666, 24.54], [5.927, 9.663, 20.82], [9.3, 5.666, 24.536], [9.363, 5.897, 17.354], [7.905, 2.375, 15.133], [3.924, 5.826, 20.459], [5.203, 5.996, 15.771], [7.598, 0.587, 20.551], [9.294, 2.857, 24.596], [2.299, 0.416, 24.546], [0.552, 1.708, 24.174], [0.555, 0.454, 22.59], [9.338, 3.184, 19.354], [9.307, 9.545, 23.076], [9.305, 0.417, 24.548], [0.551, 3.18, 22.788], [4.052, 6.956, 24.172], [5.814, 10.404, 17.43], [9.106, 6.979, 20.602], [5.802, 8.106, 24.599], [5.523, 3.018, 19.274], [5.798, 0.415, 24.532], [1.328, 6.73, 15.602], [7.56, 0.449, 22.59], [2.303, 4.293, 23.068], [7.507, 2.124, 19.044], [2.253, 4.657, 20.925], [0.813, 2.305, 19.52], [0.787, 0.809, 17.092], [5.701, 2.811, 17.232], [9.298, 4.291, 23.07], [7.538, 5.702, 22.59], [0.387, 6.117, 20.509], [2.092, 8.668, 18.512], [8.049, 9.789, 18.957], [5.795, 4.296, 23.072], [2.305, 2.858, 24.597], [9.299, 4.483, 21.002], [2.302, 8.108, 24.598], [2.274, 7.05, 19.992], [2.266, 10.156, 20.939], [3.861, 1.785, 19.036], [7.557, 8.426, 22.787], [9.35, 9.86, 21.054], [5.798, 5.664, 24.55], [8.091, 7.541, 17.85], [4.04, 0.447, 22.585], [9.703, 2.272, 17.469], [5.803, 9.537, 23.069], [5.795, 2.856, 24.597], [3.938, 9.2, 19.127], [4.053, 8.422, 22.779], [9.219, 1.807, 20.799], [4.047, 1.706, 24.166], [4.17, 0.273, 20.416], [4.05, 3.17, 22.771], [5.864, 4.392, 20.9], [7.552, 6.955, 24.174], [0.555, 8.426, 22.777], [0.557, 5.703, 22.585], [7.545, 3.176, 22.777], [0.407, 0.598, 20.58], [0.555, 6.96, 24.168], [2.304, 9.544, 23.07], [4.057, 5.699, 22.588], [7.524, 5.809, 20.477], [9.951, 7.276, 15.829], [9.453, 9.764, 16.977], [7.548, 1.71, 24.168], [9.308, 8.106, 24.6], [10.492, 7.753, 18.572], [5.748, 1.616, 20.716], [8.544, 4.787, 16.016], [9.608, 9.317, 14.838], [8.0, 4.835, 18.754], [2.085, 3.747, 18.443], [6.051, 8.579, 18.674], [0.698, 5.023, 16.425], [5.761, 6.807, 20.038], [4.196, 1.123, 16.599], [2.087, 5.952, 13.867], [2.052, 2.322, 16.766], [1.039, 3.546, 13.663], [10.556, 0.823, 15.247], [4.576, 6.216, 13.872], [2.399, 7.354, 17.078], [5.43, 7.911, 12.37], [7.711, 10.354, 14.659], [10.15, 3.187, 15.331], [7.689, 0.988, 17.041], [2.414, 10.122, 17.03], [6.426, 4.204, 15.649]]}, "run_times": ["melt and quench of 2 cells with the learned potential PET-MAD, 64 runs (164 atoms): 2,354 to 4,982 s each on 4 vCPUs (AMD EPYC, Intel Xeon).", "r²SCAN relaxation in VASP, 128 runs (164 atoms): 1,077 to 14,718 s each on 16 vCPUs (AMD EPYC, Intel Xeon).", "HSE06 single point in VASP, 4 runs (164 atoms): 1,086 to 1,858 s each on 16 vCPUs (AMD EPYC)."]}